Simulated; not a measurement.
{"step": "CoCl2* + H* → CoCl* + HCl*", "face": "CoAl(110)", "about": "Part of a network of reactions for the thermal atomic layer deposition of CoAl on itself. The slab was cut from the crystal at rev-vdW-DF2's lattice (a = 2.839 Å), and is 6.2 Å thick, with its lowest 50% of atoms held and Al and Co outermost. It's the face that NiAl and RhAl have lowest in rev-vdW-DF2, and its surface energy is 5% above that of CoAl's own lowest, (210), at the middle of the film's range of chemical potentials. In rev-vdW-DF2's tests of this slab with Cl, CO and an adatom, a finer k-mesh than the energies' moved an energy of adsorption by up to 0.02 eV (0.8%), a wider cell (where the site was the same) by 0.006 eV (0.3%), and more held layers by 0.04 eV (1.9%), where the percentages are of those energies' mean size. The clean slab has no moment in rev-vdW-DF2, but r²SCAN+rVV10 has a magnetic state that is 41 meV an atom lower, which isn't used.", "method": "Plane-wave PAW DFT in our DFT code. rev-vdW-DF2 made the structures and vibrations, from starts that learned potentials proposed, and r²SCAN+rVV10, optB88-vdW and RPBE are single points on those structures. optB88-vdW is close kin to rev-vdW-DF2, so their agreement shows little, and RPBE has no dispersion, so it binds large fragments too weakly. A star marks what is adsorbed. Each fragment is alone in its cell on a clean face, where a film that grows is crowded and rough. Energies are electronic, with no zero-point energy unless they say so. The slab is Al32Co32, with its lowest 32 atoms held, in a cell of 0.91 nm² by 22.5 Å, with a dipole correction. Its k-mesh is 2×2 shifted for structures and 3×3 shifted for energies, which are extrapolated from a Gaussian smearing of 0.2 eV. Each energy had a search for lower electronic states. rev-vdW-DF2's also tested for a magnet, and the other methods have spin only where it found one. Wavenumbers are with the slab held still, so by the reduced mass the stretch of a bond to one of its atoms is too low, by up to about half where that atom is much the lighter. Reactants and products are each at their lowest found, and apart, from runs that aren't among those timed here. For a metal complex that any cycle doses, a whole silane, H2, O2, O3 and N2O, that is only among the forms in which it lands from the gas. Atoms count as bonded within 1.22 times the sum of their covalent radii plus 0.1 Å, and hollows of different stacking aren't told apart.", "search": "The learned potential PET-MAD began 36 scans and 80 guesses with the bonds half made, and refined the lowest, which it also tried at 24 other places. Another learned potential climbed from 32 copies of the lowest tops. DFT tried 3 of the lowest paths, and a lower one may exist. Moves between sites and conformers are taken to be faster than the step. One calculator jumped between all these structures, which is the likely cause of any warning on its trajectory's energy.", "known_errors": ["Against 15 barriers of small molecules on Ru, Rh, Ir and NiAl, derived from measurements (three are those of functionals that match molecular beams, one of them RPBE), the mean absolute error was 0.41 eV (46% of the mean size) in rev-vdW-DF2, 0.50 (55%) in r²SCAN+rVV10, 0.35 (39%) in optB88-vdW and 0.16 (18%) in RPBE. On average rev-vdW-DF2 put the 7 from the gas 0.56 eV (77%) too low, the 5 splittings on the surface 0.29 eV (31%) too low and the 3 recombinations 0.28 eV (22%) too high. In rev-vdW-DF2, 29 differences between them of over 0.2 eV (0.87 on average) were 58% off, and 86% had the right sign. So rev-vdW-DF2 missed our pass mark (0.2 eV and 25%, with differences under 50% off and 85% right in sign). RPBE met it. Trends between faces are barely tested. No measured case had a halogen, a precursor or a large ligand, or was on Mo or a silicide.", "In all 26 whole reactions that were checked against tabulated enthalpies (of metal halides, carbonyls and RuO₄), all four methods put the way from the gaseous precursor to the film too far uphill, by a mean 1.6 to 1.9 eV a molecule (47% to 57% of the mean size). Their spread doesn't show this error, and how it's shared among the steps is unknown.", "A random 162 steps were searched again on PET-MAD alone, about three times as hard and from another seed. In rev-vdW-DF2 its top was over 0.1 eV lower (about 14% of a typical barrier) in 24, and that much higher in 11. Only 10 of the lower ones were converged saddles that lead to the products, and those were at most 0.5 eV lower.", "As a test of the program alone, VASP made r²SCAN+rVV10 single points on the same structures for 1099 steps of smaller fragments without spin. Its barriers differed from our DFT code's by a mean 0.004 eV (0.6% of their mean size), and by at most 0.03."], "outcome": "The top is a saddle that was converged on DFT's forces, with a negative curvature along its mode. DFT relaxations from its two sides gave the structures before and after it. Those could stop at 0.05 eV/Å, so either may be a shelf and no true minimum.", "top_above_the_reactants_eV": {"optB88-vdW": 2.05, "RPBE": 1.59}, "reaction_energy_eV": {"rev-vdW-DF2": 1.48, "optB88-vdW": 1.4, "RPBE": 0.82, "signs": "agree"}, "rates": {"about": "By transition-state theory, at kT/h over the highest in free energy of the top and the two sides, with no tunnelling, diffusion or count of equivalent paths. Where two fragments meet, a constant is per site, and is to be multiplied by both coverages. The adsorbate's atoms vibrate harmonically on a rigid slab, with imaginary modes and those under 50 cm⁻¹ raised to that, which understates the entropy of what is loosely bound.", "°C": [200, 300, 400], "forward": {"rev-vdW-DF2_zero_point_change_to_the_top_eV": 0.0, "rev-vdW-DF2_prefactor_over_the_top_at_300_°C_per_s": "9.9e+13", "log10_rate_constant_per_s": {"rev-vdW-DF2": [-8.9, -4.8, -2.0], "r²SCAN+rVV10": [-13.1, -8.3, -4.9], "optB88-vdW": [-7.9, -4.0, -1.3], "RPBE": [-3.1, 0.0, 2.1], "range": [10.0, 8.3, 7.0], "range_without_RPBE": [5.2, 4.3, 3.6]}}, "backward": {"rev-vdW-DF2_zero_point_change_to_the_top_eV": 0.01, "rev-vdW-DF2_prefactor_over_the_top_at_300_°C_per_s": "1.6e+12", "log10_rate_constant_per_s": {"rev-vdW-DF2": [5.1, 6.4, 7.2], "r²SCAN+rVV10": [5.3, 6.5, 7.4], "optB88-vdW": [5.2, 6.4, 7.3], "RPBE": [3.9, 5.3, 6.4], "range": [1.4, 1.2, 1.0], "range_without_RPBE": [0.2, 0.1, 0.2]}}}, "in_rev-vdW-DF2": {"apart": {"CoCl2*": "Co to 2 Al and 2 Co; Cl to 1 Co (×2)", "H*": "H to 2 Co", "CoCl*": "Co to 2 Al and 2 Co", "HCl*": "no bond to the slab"}, "along_the_path": {"before": {"eV_against_the_top_on_the_structures_mesh": -1.33, "parting_Co1–Cl2_Å": 2.12, "forming_Cl2–H4_Å": 2.58, "bonded": "Co to 2 Al and 2 Co; Cl to 1 Co; H to 1 Co"}, "top": {"eV_against_the_top_on_the_structures_mesh": 0.0, "parting_Co1–Cl2_Å": 3.81, "forming_Cl2–H4_Å": 1.3, "bonded": "Co to 2 Al and 1 Co; Cl to 1 Co"}, "after": {"eV_against_the_top_on_the_structures_mesh": -0.1, "parting_Co1–Cl2_Å": 4.59, "forming_Cl2–H4_Å": 1.34, "bonded": "Co to 2 Al and 2 Co; Cl to 1 Co"}}, "at_the_top": {"bonds_to_the_slab_Å": {"Co1–Co(s)": [2.31], "Co1–Al(s)": [2.33, 2.33], "Cl3–Co(s)": [2.35]}, "own_bonds_Å": {"Co1–Cl3": 2.21, "Cl2–H4": 1.3}, "bader_charge_e": -0.89, "bader_charges_e": {"Co1": -0.31, "Cl2": -0.31, "Cl3": -0.52, "H4": 0.25}, "work_function_eV": {"clean": 5.0, "with_it": 5.27}, "d_band_centre_of_the_bonded_atoms_when_clean_eV": -0.72, "moment_of_the_cell_μB": 3.32, "largest_move_of_a_slab_atom_Å": 0.19, "wavenumbers_cm-1": "37i 14 50 52 76 145 155 188 200 208 287 2656", "structure_Å": "Co1 0.00 0.00 1.57; Cl2 -2.60 1.79 3.71; Cl3 1.69 -1.21 2.33; H4 -3.21 2.26 2.66; Al(s) 1.21 1.05 -0.12; Al(s) -0.59 -1.49 -0.12; Co(s) -1.29 0.91 -0.11; Co(s) 1.90 -1.34 -0.02"}}, "doubts": ["Some of these results are doubtful; see the notes after them."], "notes_on_the_results": {"doubts": ["CoCl2* has a moment, but r²SCAN+rVV10 would make the whole slab a magnet. So that method ran without spin, and its energy includes rev-vdW-DF2's change with spin, of -0.02 eV.", "CoCl* has a moment, but r²SCAN+rVV10 would make the whole slab a magnet. So that method ran without spin, and its energy includes rev-vdW-DF2's change with spin, of -0.49 eV.", "CoCl* had the program's warning on its electronic state: lower energy magnetic state.", "The top has a moment, but r²SCAN+rVV10 would make the whole slab a magnet. So that method ran without spin, and its energy includes rev-vdW-DF2's change with spin, of -0.45 eV.", "The top had the program's warning on its electronic state: unconfirmed state."]}, "run_times": ["a search for a fragment's poses with the learned potential PET-MAD (67 atoms): 398 s on 16 vCPUs (Intel Xeon).", "a search for a step's saddles with the learned potential PET-MAD (68 atoms): 4,313 s on 16 vCPUs (AMD EPYC).", "rev-vdW-DF2 search for a saddle and its ends in our DFT code, with the learned potential PET-MAD choosing the steps (68 atoms): 3,819 s on 16 vCPUs (AMD EPYC).", "rev-vdW-DF2 relaxation of a slab in our DFT code (64 atoms): 17 s on 16 vCPUs (AMD EPYC).", "rev-vdW-DF2 single point on a slab in our DFT code, with a search for lower electronic states, 4 runs (64 to 68 atoms): 11 to 267 s each on 16 vCPUs (AMD EPYC, Intel Xeon).", "r²SCAN+rVV10 single point on a slab in our DFT code, with a search for lower electronic states, 2 runs (64 to 68 atoms): 62 to 127 s each on 16 vCPUs (AMD EPYC).", "optB88-vdW single point on a slab in our DFT code, with a search for lower electronic states, 2 runs (64 to 68 atoms): 23 to 1,185 s each on 16 vCPUs (AMD EPYC, Intel Xeon).", "RPBE single point on a slab in our DFT code, with a search for lower electronic states, 2 runs (64 to 68 atoms): 15 to 491 s each on 16 vCPUs (AMD EPYC).", "searches for saddles and their ends with a learned potential, and not DFT (68 atoms): 20 s on one shared H100.", "rev-vdW-DF2 force constants of an adsorbate by finite differences in our DFT code (68 atoms): 291 s on 16 vCPUs (AMD EPYC)."]}